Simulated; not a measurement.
{"formula": "MgRuSi4", "space_group": "I4/mcm", "property": "optical response and colour of a metal", "method": {"name": "r²SCAN", "program": "dft", "known_error": "In our tests on 21 metals, its reflectance near 633 nm missed the measured one by 4 percentage points in the median, but by 19 to 28 in copper, TiN and AuAl₂, and in an earlier test by 38 in VN."}, "notes": ["The spectrum is that of independent particles, without local fields or spin–orbit coupling. The free electrons' damping isn't calculated, but taken as 0.1 eV. The transitions between bands are smeared by 0.1 eV, and their lifetimes, which would smooth peaks and dips, are left out.", "A reflectance is a flat surface's at normal incidence, and the colour is that of its mirror reflection in daylight. They and ε are means over polarisations. The film is free-standing and has that mean ε, and the sunlight is AM1.5G. The sphere is far smaller than the wavelength, and a value for a range is a mean over photon energy.", "The lowest plasmon is taken as the first energy at which ε₁ rises through zero with an ε₂ under 2, or under 5 if that zero is sharp. The strongest peak of energy loss can lie far higher. Over 8 eV ε₁ often grazes zero, so the plasmon can be many eV wide, and another zero could have counted. Its energy hasn't been tested against measurement."], "caution": "Some of these results are doubtful; see the notes after them.", "structure": {"cell": {"a": 5.971, "c": 10.435}, "sites": [["Mg", "4c", 0, 0, 0], ["Ru", "4a", 0, 0, 0.25], ["Si", "16l", 0.1421, 0.6421, 0.151]], "relaxed_in": "r²SCAN", "starting_structure": "a calculated one from the Alexandria database"}, "values": {"unscreened_plasma_energy_of_free_electrons_eV": 3.29, "least_unscreened_plasma_energy_over_polarisations_eV": 1.5, "polarisation_of_plasmon_and_onset": "along c", "lowest_plasmon_eV": 19.46, "interband_onset_eV": null, "reflectance_percent": {"450 nm": 50, "550 nm": 51, "633 nm": 52, "650 nm": 52}, "permittivity_at_633_nm": {"ε1": 14, "ε2": 19}, "interband_ε2": {"0.5 eV": 29, "0.75 eV": 16, "1 eV": 10, "1.25 eV": 11, "1.5 eV": 17, "2 eV": 19, "3 eV": 17, "5 eV": 16}, "colour_CIELAB": {"L*": 77, "a*": 1, "b*": 1, "C*": 1}, "sunlight_absorbed_by_an_opaque_piece_percent": 49, "daylight_through_a_10_nm_film_percent": 22, "width_of_hyperbolic_range_eV": 0.33, "absorption_of_a_small_sphere_in_water_um2_per_um3": {"400 to 700 nm": 8.6, "700 to 1350 nm": 3.0}, "mean_interband_ε2_from_800_to_2500_nm": 15}, "ground_state": {"method": "r²SCAN", "program": "dft", "energy_above_hull_meV_per_atom": 135, "magnetic_order": "none"}, "notes_on_the_results": {"notes": ["The free electrons' plasma energy is 3.29 eV (1.5 across c and 5.3 along c). The plasmon is given for light polarised along c, where the crystal conducts best. That polarisation's ε₁ first rises through zero at 1.24 eV, but with an ε₂ of 17 that is too damped to count as a plasmon. The lowest zero that is sharp, or has little loss, is the plasmon at 19.46 eV.", "Up to 8 eV, the mean ε₂ of the transitions between bands has a local peak of 21 at 3.6 eV. For light polarised along c, the ε₂ of the transitions between bands is already over 1 at 0.3 eV, the lowest energy that is looked at, so no onset is given. A clear window, in which it stays under 1 just above the plasmon, is looked for only where the plasmon lies under 5 eV.", "At 633 nm, by axis, ε is 22 + 16i across c and −2.0 + 26i along c. Depending on the polarisation, it reflects 48% across c and 59% along c, a contrast of 11 points.", "The absorption of a small sphere of it in water has no strong, clear peak between 0.5 and 5 eV, but rises to 39 μm² per μm³ by 5 eV. The sphere's plasmon needs ε₁ near −3.5 and a small ε₂.", "From 0.66 eV to 0.99 eV the crystal is hyperbolic: ε₁ is negative for one polarisation and positive for another, and in both larger in size than ε₂. The loss matters least at 0.80 eV, where ε is 20 + 5.8i across c and −48 + 34i along c. Its lower end is set by the negative ε₁, and just beyond it ε is −69 + 71i along c. Its upper end is set by the negative ε₁, and just beyond it ε is −20 + 20i along c.", "Its free electrons move almost only along one direction. Such a metal often opens a gap by a Peierls distortion, which needs a larger cell or less symmetry than the relaxation allows."]}, "run_times": {"this_property": ["r²SCAN single point with independent-particle optics (12 atoms, 300 k-points, 150-point k-mesh for the optics, 110 bands, k·p interpolation between the k-points): 52 s on 4 vCPUs (AMD EPYC)."]}}